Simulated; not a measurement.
{"formula": "Tl3PbCu2F9", "space_group": "C2", "property": "electric field gradients and quadrupole couplings", "method": {"name": "r²SCAN+U (U = 3 eV on Cu)", "program": "dft", "known_error": "In our tests on 74 crystals, none a known magnet or with a U, 83 quadrupole couplings lay typically 10% from the measured ones, but small ones can be far off, and in four salts with nearly degenerate d orbitals Fe's Mössbauer splittings were mostly 1.6 to 3 times too large."}, "notes": ["The gradients are for atoms at rest. Vzz is the tensor's principal value of largest size. A coupling is the size of eQVzz/h, for the isotope's tabulated quadrupole moment Q (Stone, IAEA, INDC(NDS)-0833, 2021). A site's number counts its element's sites in the structure's order.", "Spin–orbit coupling is left out, which can move the gradients at and beside Tl and Pb. In our tests it moved some heavy elements' by next to nothing, and Bi's in Bi₂Se₃ by over half.", "We haven't compared a gradient at Tl1, Tl2 and Pb with measurement, so the known error doesn't cover it.", "The gradients are those of the magnetic state, whose order, uneven filling of the orbitals or slight distortion can give a site a gradient or an asymmetry that the structure's symmetry forbids. Where it makes a site's atoms differ, the largest is given. An NQR line leaves out the hyperfine field of that order, which would split it.", "The remaining notes are on the crystal's structure and ground state.", "In our tests on five chlorides and bromides, the gap in r²SCAN with a U was up to 1.5 eV too narrow. We have tested no fluoride, whose gap may be several eV too narrow.", "r²SCAN+U can choose the wrong magnetic order, or give one to a crystal that really has none.", "Where Cu is beyond divalent, the gap and the moments can be false: r²SCAN with a U gave both to LaCuO₃, whose films are paramagnetic metals (Wang et al., arXiv:2504.07369, 2025).", "With a U, an order of the d orbitals can distort a crystal far more than it really does."], "caution": "Some of these results are doubtful; see the notes after them.", "values": {"sites": {"Tl1": {"Vzz_1e21_V_per_m2": 1.72, "asymmetry": 0.43}, "Tl2": {"Vzz_1e21_V_per_m2": -3.62, "asymmetry": 0.97}, "Pb": {"Vzz_1e21_V_per_m2": 12.3, "asymmetry": 0.77}, "Cu": {"Vzz_1e21_V_per_m2": -21.4, "asymmetry": 0.38, "Vzz_axis": "at 87° to its shortest bond (to F)", "isotope": "63Cu", "quadrupole_coupling_size_MHz": 114, "highest_NQR_line_MHz": 58.2}, "F1": {"Vzz_1e21_V_per_m2": 11.7, "asymmetry": 0.16}, "F2": {"Vzz_1e21_V_per_m2": 5.93, "asymmetry": 0.2}, "F3": {"Vzz_1e21_V_per_m2": 8.81, "asymmetry": 0.11}, "F4": {"Vzz_1e21_V_per_m2": 8.85, "asymmetry": 0.19}, "F5": {"Vzz_1e21_V_per_m2": 8.75, "asymmetry": 0.25}}}, "structure": {"cell": {"a": 10.314, "b": 6.149, "c": 7.795, "beta": 93.24}, "sites": [["Tl", "2a", 0, 0, 0], ["Tl", "4c", 0.1656, 0.4738, 0.7083], ["Pb", "2b", 0, 0.9761, 0.5], ["Cu", "4c", 0.1607, 0.4916, 0.1551], ["F", "2a", 0, 0.4797, 0], ["F", "4c", 0.0772, 0.2545, 0.3356], ["F", "4c", 0.0884, 0.7293, 0.2685], ["F", "4c", 0.1807, 0.0297, 0.7044], ["F", "4c", 0.2375, 0.2763, 0.0202]], "relaxed_in": "r²SCAN+U (U = 3 eV on Cu)", "starting_structure": "a calculated one from the Alexandria database"}, "ground_state": {"method": "r²SCAN+U", "program": "dft", "energy_above_hull_meV_per_atom": 26, "magnetic_order": "antiferromagnetic"}, "notes_on_the_results": {"notes": ["By Löwdin's projections, Cu's d orbitals hold 9.17 electrons, and dxy + dx²−y² − (dxz + dyz)/2 − dz² is −0.74, with z along the axis of Vzz. These counts move charge from anions to cations, so they compare only between sites with like neighbours, and to about 0.03 electron. A positive imbalance makes Vzz more positive, but uneven p orbitals, which aren't counted, often outweigh it.", "Where the asymmetry is near 1, Vzz's sign and axis say little.", "The remaining notes are on the crystal's structure and ground state.", "The crystal's relaxation began in space group P-3m1 with 15 atoms in the primitive cell, and didn't keep that symmetry.", "The electrons with a U may settle in several states, and this is the lowest that a search found in this cell."]}, "run_times": {"this_property": ["r²SCAN+U single point with electric field gradients (30 atoms, 72 k-points, spin-polarised): 2.2 min on 16 vCPUs (Intel Xeon).", "r²SCAN+U single point (30 atoms, 72 k-points, spin-polarised): 3.3 min on 16 vCPUs (Intel Xeon).", "Together these used 87 vCPU-minutes."]}}